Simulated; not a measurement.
{"formula": "Sc2O3", "space_group": "Ia-3", "property": "the gap, split-off energies, and Rashba and valley splittings of an insulator", "method": {"name": "a study of the band edges with spin–orbit coupling, starting from the crystal as relaxed in r²SCAN", "program": "dft", "settings": {"functional": "r2SCAN"}, "run_in": "r²SCAN with spin–orbit coupling", "as_run": ["The DFT code calculated the crystal again in r²SCAN with spin–orbit coupling, self-consistently and with no atom moved."], "in_general": "The DFT code finds the band edges self-consistently with spin–orbit coupling, on the ground state's structure. A Rashba or other linear coefficient is half the slope at which the spins' branches part, from where time reversal joins them. In r²SCAN, split-off energies lie typically 5% under the measurements in Carrier and Wei (arXiv:cond-mat/0403409). One giant Rashba splitting matches Sakano's photoemission (arXiv:1205.3005). The gaps are too narrow. The DFT code gives the levels and spins. Our own scripts take their differences and slopes, and take the crystal field out of a split-off energy by Hopfield's model."}, "notes": ["The DFT code calculated the crystal again in r²SCAN with spin–orbit coupling, self-consistently and with no atom moved.", "The crystal has an inversion, which with time reversal keeps every level twofold, so no band's spins are split."], "values": {"band_gap_with_spin–orbit_coupling_in_r²SCAN_in_eV": 4.43, "split-off_energy_of_the_valence_edge_in_r²SCAN_in_eV": 0.025, "spin_splitting_at_the_valence_edge_in_r²SCAN_in_meV": 0, "linear_coefficient_of_the_valence_edge's_spin_splitting_in_r²SCAN_in_eV_Å": 0, "share_of_Rashba's_pattern_in_the_valence_edge's_spins_in_r²SCAN_in_%": 0, "share_of_the_valence_edge's_spins_on_one_axis_in_r²SCAN_in_%": null, "overall_share_of_the_valence_edge's_spins_on_one_axis_in_r²SCAN_in_%": null, "split-off_energy_of_the_conduction_edge_in_r²SCAN_in_eV": null, "spin_splitting_at_the_conduction_edge_in_r²SCAN_in_meV": 0, "linear_coefficient_of_the_conduction_edge's_spin_splitting_in_r²SCAN_in_eV_Å": 0, "share_of_Rashba's_pattern_in_the_conduction_edge's_spins_in_r²SCAN_in_%": 0, "share_of_the_conduction_edge's_spins_on_one_axis_in_r²SCAN_in_%": null, "overall_share_of_the_conduction_edge's_spins_on_one_axis_in_r²SCAN_in_%": null, "valley_splitting_of_the_valence_edge_in_r²SCAN_in_meV": 0}, "structure": {"cell": {"a": 9.836}, "sites": [["Sc", "8a", 0, 0, 0], ["Sc", "24d", 0.2859, 0, 0.25], ["O", "48e", 0.0955, 0.1415, 0.6311]], "relaxed_in": "r²SCAN", "starting_structure": "a measured one from the Crystallography Open Database"}, "notes_on_the_results": {"notes": ["Band gap with the coupling: 4.43 eV, direct, at Γ, against 4.44 eV without it.", "Without the coupling, the valence edge at Γ is a threefold level. With it, the edge there is fourfold, counting spins, and a twofold level lies 25 meV lower, which is the split-off energy.", "Without the coupling, the conduction edge isn't a threefold level that lies clear of the other bands, so it gets no split-off energy."]}, "run_times": {"this_calculation": ["r²SCAN+SOC single point with band energies (40 atoms, 3×3×3 k-mesh, with a search for the band edges over many further k-points): 9.2 min on 16 vCPUs (Intel Xeon)."]}}